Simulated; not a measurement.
{"formula": "Pu5Ir3", "space_group": "I4/mcm", "property": "optical response and colour of a metal", "method": {"name": "r²SCAN", "program": "dft", "known_error": "In our tests on 21 metals, its reflectance near 633 nm missed the measured one by 4 percentage points in the median, but by 19 to 28 in copper, TiN and AuAl₂, and in an earlier test by 38 in VN."}, "notes": ["The spectrum is that of independent particles, without local fields or spin–orbit coupling. The free electrons' damping isn't calculated, but taken as 0.1 eV. The transitions between bands are smeared by 0.1 eV, and their lifetimes, which would smooth peaks and dips, are left out.", "A reflectance is a flat surface's at normal incidence, and the colour is that of its mirror reflection in daylight. They and ε are means over polarisations. The film is free-standing and has that mean ε, and the sunlight is AM1.5G. The sphere is far smaller than the wavelength, and a value for a range is a mean over photon energy.", "These are the figures of the magnetic order that is given, and can change much with that order. The plasma energy and colour can be far off if the moments are false. Correlation, which makes the electrons of a narrow f band heavier, is left out, so the real plasma energies are probably lower. r²SCAN misplaces the f levels of Pu, so the transitions from or to them are unreliable.", "The lowest plasmon is taken as the first energy at which ε₁ rises through zero with an ε₂ under 2, or under 5 if that zero is sharp. The strongest peak of energy loss can lie far higher. Over 8 eV ε₁ often grazes zero, so the plasmon can be many eV wide, and another zero could have counted. Its energy hasn't been tested against measurement.", "The remaining notes are on the crystal's structure and ground state.", "A partly filled 5f shell has several states in r²SCAN, and a calculation can end in one that is up to 0.1 eV per atom above the lowest, with another gap and another ranking of the magnetic orders. In our tests, r²SCAN's volumes for metals with moments on plutonium ran from 6% too small to 10% too large.", "The ground state's moments on plutonium are the spins alone, without the orbital moments that spin–orbit coupling brings. The real moments on plutonium, and their order, may be quite different, and in many such metals they vanish.", "DFT can miss strong correlation in the 5f bands of plutonium, so the real states at the Fermi level may be quite different.", "r²SCAN can give a metal moments that are too large, or that the real one lacks, and can choose the wrong order."], "structure": {"cell": {"a": 10.912, "c": 6.025}, "sites": [["Pu", "4b", 0, 0.5, 0.25], ["Pu", "16k", 0.0865, 0.2173, 0], ["Ir", "4a", 0, 0, 0.25], ["Ir", "8h", 0.155, 0.655, 0]], "relaxed_in": "r²SCAN", "starting_structure": "a measured one from the Crystallography Open Database"}, "values": {"unscreened_plasma_energy_of_free_electrons_eV": 1.06, "polarisation_of_plasmon_and_onset": "none, as they are those of the mean ε", "lowest_plasmon_eV": 13.57, "interband_onset_eV": null, "reflectance_percent": {"450 nm": 52, "550 nm": 56, "633 nm": 59, "650 nm": 59}, "permittivity_at_633_nm": {"ε1": -0.23, "ε2": 27}, "interband_ε2": {"0.5 eV": 76, "0.75 eV": 59, "1 eV": 53, "1.25 eV": 42, "1.5 eV": 36, "2 eV": 27, "3 eV": 19, "5 eV": 11}, "plasmonic_quality_−ε1/ε2_at_633_nm": 0.01, "colour_CIELAB": {"L*": 80, "a*": 1, "b*": 4, "C*": 4}, "sunlight_absorbed_by_an_opaque_piece_percent": 40, "daylight_through_a_10_nm_film_percent": 19, "width_of_hyperbolic_range_eV": 0.0, "absorption_of_a_small_sphere_in_water_um2_per_um3": {"400 to 700 nm": 12, "700 to 1350 nm": 3.6}, "mean_interband_ε2_from_800_to_2500_nm": 52}, "ground_state": {"method": "r²SCAN", "program": "dft", "energy_above_hull_meV_per_atom": 0, "magnetic_order": "antiferromagnetic"}, "notes_on_the_results": {"notes": ["The free electrons' plasma energy is 1.06 eV (1.0 across c and 1.1 along c). The mean ε₁ first rises through zero at 2.39 eV, but with an ε₂ of 20 that is too damped to count as a plasmon. The lowest zero that is sharp, or has little loss, is the plasmon at 13.57 eV.", "The mean ε₂ of the transitions between bands is already over 1 at 0.3 eV, the lowest energy that is looked at, so no onset is given. A clear window, in which it stays under 1 just above the plasmon, is looked for only where the plasmon lies under 5 eV.", "At 633 nm, by axis, ε is −0.85 + 28i across c and 1.0 + 25i along c. Depending on the polarisation, it reflects 60% across c and 57% along c, a contrast of 3 points.", "The absorption of a small sphere of it in water has no strong, clear peak between 0.5 and 5 eV, but rises to 49 μm² per μm³ by 5 eV. The sphere's plasmon needs ε₁ near −3.5 and a small ε₂.", "From 1.90 eV to 2.40 eV, ε₁ is negative for one polarisation and positive for another, and that is the widest of several such stretches. But to count as hyperbolic it has to be larger in size than ε₂ in both, and no such range is 0.05 eV wide. Within that stretch it comes nearest at 2.04 eV, where ε is −1.4 + 27i across c and 1.3 + 24i along c."]}, "run_times": {"this_property": ["r²SCAN single point with independent-particle optics (32 atoms, 160 k-points, 501 empty bands, k·p interpolation between the k-points, spin-polarised): 6.2 h on 32 vCPUs (AMD EPYC)."]}}